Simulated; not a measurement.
{"formula": "YCuS2", "space_group": "P2_12_12_1", "property": "refractive index and optical absorption", "method": {"name": "r²SCAN by independent particles, moved to HSE06's gap, without excitons, local fields, phonons or spin–orbit coupling", "program": "dft", "known_error": "In our tests on 54 crystals with direct gaps over 1.2 eV, it missed the refractive index measured below the gap by 3% on average, while Abbe numbers were about a quarter too high, and absorption near the edge was often only half the measured."}, "notes": ["The onsets share the error of HSE06's gap. In our tests on 80 compounds of Cu or Ag, HSE06 missed the measured gap by 0.35 eV on average, and was usually too narrow.", "The remaining notes are on the crystal's structure and ground state.", "r²SCAN puts Cu's and Ag's filled d levels too high, so such a compound's gap is typically 0.6 to 1.1 eV too narrow, and can close."], "caution": "Some of these results are doubtful; see the notes after them.", "structure": {"cell": {"a": 4.21, "b": 6.058, "c": 12.557}, "sites": [["Y", "4a", 0.2272, 0.1864, 0.1233], ["Cu", "4a", 0.0061, 0.311, 0.6286], ["S", "4a", 0.2266, 0.1126, 0.7766], ["S", "4a", 0.2331, 0.5242, 0.9803]], "relaxed_in": "r²SCAN", "starting_structure": "a calculated one from the Materials Cloud three-dimensional crystals database, as copied in the data set Massive Atomic Diversity"}, "values": {"refractive_index_at_long_wavelengths": 2.66, "electronic_permittivity": 7.09, "refractive_index_at_589_nm": 2.94, "refractive_index_at_589_nm_by_polarisation": {"along a": 2.8, "along b": 3.02, "along c": 2.98}, "birefringence_at_long_wavelengths": 0.154, "birefringence_at_589_nm": 0.217, "abbe_number": null, "onset_of_direct_absorption_at_1_per_μm_eV": 2.52, "onset_above_band_gap_eV": 0.42, "onset_of_direct_absorption_at_10_per_μm_eV": 2.88, "direct_absorption_at_589_nm_per_μm": 0.0054, "efficiency_of_an_ideal_solar_cell_0.5_μm_thick_by_direct_absorption_percent": 10.9}, "ground_state": {"method": "r²SCAN", "program": "dft", "energy_above_hull_meV_per_atom": 52, "magnetic_order": "none"}, "notes_on_the_results": {"notes": ["Every transition is moved up by 0.76 eV, which makes the least direct gap 2.10 eV, as in HSE06. That is also its band gap.", "The transition across r²SCAN's least direct gap, at Γ, is weak: its Kane energy 2|p|²/m is 0.01 eV, as a mean over polarisations (0.00 along a, 0.00 along b and 0.03 along c). The first transition at that point whose mean Kane energy is 1 eV or more lies 1.17 eV higher.", "Direct absorption that is under 1 per μm, but can still matter in a thick piece, begins at the least direct gap of 2.10 eV.", "The polarisations' onsets lie close together: their spread, from where one reaches 1 per μm to where all do, is 0.06 eV.", "Up to 9 eV, the mean ε₂, smoothed, has peaks of 7.0 at 3.7 eV and 7.6 at 5.5 eV.", "Light of 589 nm lies above the direct gap, so the index there is the real part of a complex one, which we haven't tested and which can change fast with the wavelength. The mean index rises by 0.3459 from 656 to 486 nm, for an Abbe number of 5.6, which doesn't count, since the crystal absorbs at or near those wavelengths.", "Sunlight (AM1.5G) offers 12.4 mA/cm² above the band gap of 2.10 eV, of which a film 500 nm thick on a mirror, with no reflection at its front, absorbs 6.6. With only the radiative loss of a perfect absorber with that gap, a film's efficiency would be 10.9%.", "The remaining notes are on the crystal's structure and ground state.", "The crystal lies 52 meV per atom above another structure of this formula, one from the Materials Project in space group Pnma."]}, "run_times": {"this_property": ["HSE06 single point with band energies (16 atoms, 64 k-points, bands at 2 k-points): 2.5 min on 16 vCPUs (AMD EPYC).", "r²SCAN single point with independent-particle optics, 2 runs (16 atoms, 60 k-points): 22 s (1 k-point for the optics, 43 empty bands) and 6.1 min (82 empty bands) on 4 vCPUs (AMD EPYC).", "Together these used 65 vCPU-minutes."]}}